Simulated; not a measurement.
{"formula": "KRe2O4F7", "space_group": "P2/c", "property": "band gap under pressure", "method": {"name": "r²SCAN+rVV10, from cells of slightly less and more volume with the shape and atoms relaxed, at 0 K", "program": "dft", "known_error": "In our tests of r²SCAN on nine mostly stiff crystals without moments, the gap's dE/d ln V was on average 1.0 eV from the measured one and its dE/dP 7 meV per GPa, though a soft crystal's error per GPa can be many times that."}, "notes": ["Its molecules, chains or layers are only weakly bound to one another, so the modulus, and any slope per GPa, is rough.", "The slopes leave out spin–orbit coupling, which can change them.", "The remaining notes are on the crystal's structure and ground state.", "The gap of a halide in r²SCAN+rVV10 is typically 25 to 35% too narrow, by our tests."], "caution": "Some of these results are doubtful; see the notes after them.", "structure": {"cell": {"a": 5.413, "b": 4.932, "c": 14.883, "beta": 105.39}, "sites": [["K", "2e", 0, 0.1629, 0.25], ["Re", "4g", 0.3737, 0.2563, 0.6085], ["O", "4g", 0.2502, 0.3907, 0.5028], ["O", "4g", 0.3615, 0.0926, 0.9032], ["F", "2f", 0.5, 0.8989, 0.25], ["F", "4g", 0.1183, 0.3799, 0.6682], ["F", "4g", 0.1736, 0.0564, 0.0941], ["F", "4g", 0.4501, 0.4386, 0.3351]], "relaxed_in": "r²SCAN+rVV10", "starting_structure": "a measured one from the Crystallography Open Database"}, "values": {"gap_slope_with_pressure_meV_per_GPa": -33.3, "gap_slope_with_log_volume_eV": 0.73, "least_direct_gap_slope_with_log_volume_eV": 0.73, "hydrostatic_bulk_modulus_GPa": 21.8}, "ground_state": {"method": "r²SCAN+rVV10", "program": "dft", "energy_above_hull_meV_per_atom": 0, "band_gap_eV": 3.57, "band_gap_with_spin_orbit_eV": 3.5, "magnetic_order": "none"}, "notes_on_the_results": {"notes": ["With 2% less and more volume (steps of 0.02 in ln V), and the shape and atoms relaxed, the pressure changes by +0.48 and −0.39 GPa, which is a bulk modulus of 21.8 GPa. Each 1% of volume changes a by 0.32%, b by 0.37% and c by 0.33%, and the angles too.", "The r²SCAN+rVV10 gap changes by −15 meV when squeezed and by +14 meV when stretched, so dE/d ln V is 0.73 eV and dE/dP is −33.3 meV per GPa.", "The gap stays direct, so the least direct gap has nearly the same slope.", "A slope of under 1 eV in the volume is within the method's error, so even its sign is unsure.", "The remaining notes are on the crystal's structure and ground state.", "Its volume ends 8% smaller than in the measured structure from which it began. The calculation leaves out thermal and zero-point expansion."]}, "run_times": {"this_property": ["r²SCAN+rVV10 relaxation in a fixed cell, 9 runs (28 atoms, 100 k-points): from 12 s (1 step) to 61 s (6 steps) on 16 vCPUs, summing to 4.1 min.", "r²SCAN+rVV10 single point with band energies, 3 runs (28 atoms, 32 k-points, bands at 49 k-points): 11 to 13 s each on 16 vCPUs (AMD EPYC), summing to 36 s.", "Together these used 75 vCPU-minutes."]}}